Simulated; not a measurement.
{"formula": "MgZrIr2", "space_group": "Fm-3m", "property": "relaxed structure and formation energy", "method": {"name": "r²SCAN", "program": "our DFT code", "known_error": "On alloys and other crystals with few anions or none in our tests, it missed measured formation enthalpies by 0.05 eV per atom and volumes by 1.5% on average. Its competing phases and elements may have used any of our builds. Put on one zero, their energies agreed within 0.13 meV per atom in nine of ten, but about one magnetic run in fifty ended in another state."}, "notes": ["A learned potential took the relaxation's first steps, and DFT finished it. No distortion of lower symmetry was looked for, except any that an order of spins or orbitals brings, so the crystal may be unstable against one.", "The values with spin–orbit coupling rest on a further run, with no atom moved. All the others leave it out. In our tests on six compounds, our DFT code and VASP differed by 0.01 eV per atom on average in the coupling's effect on the formation energy.", "The hull is built from a list of measured and predicted phases of these elements, in the same method. Most of those were relaxed by a learned potential and then loosely by DFT, which in a few left the potential's cell as it was.", "In our tests the cohesive energies of 22 transition metals missed by 0.4 eV per atom on average, and a compound carries its elements' errors in proportion.", "The states at the Fermi level are averaged over about 0.1 eV.", "The formation energy is relative to hcp Mg, ω-Zr (lower in r²SCAN than its usual form) and fcc Ir.", "Our list of phases has no other structure of this formula, so none was compared.", "The relaxed crystal is itself among the listed phases, one from the Materials Project."], "structure": {"cell": {"a": 6.384}, "sites": [["Mg", "4a", 0, 0, 0], ["Zr", "4b", 0.5, 0.5, 0.5], ["Ir", "8c", 0.25, 0.25, 0.25]], "relaxed_in": "r²SCAN", "before_relaxation": {"source": "a calculated one from the Open Quantum Materials Database", "space_group": "Fm-3m", "cell": {"a": 6.429}, "sites": [["Mg", "4a", 0, 0, 0], ["Zr", "4b", 0.5, 0.5, 0.5], ["Ir", "8c", 0.25, 0.25, 0.25]]}}, "values": {"formation_energy_eV_per_atom": -0.839, "energy_above_hull_meV_per_atom": 0, "cohesive_energy_eV_per_atom": 6.25, "band_gap_eV": 0.0, "states_at_fermi_level_per_eV_per_atom": 0.08, "unenhanced_sommerfeld_coefficient_mJ_per_K2_per_mol_of_atoms": 0.19, "density_g_per_cm3": 12.76, "volume_Å3_per_atom": 16.26, "magnetic_order": "none", "formation_energy_with_spin_orbit_eV_per_atom": -0.819, "band_gap_with_spin_orbit_eV": 0.0, "states_at_fermi_level_with_spin_orbit_per_eV_per_atom": 0.06, "dimensions_of_bonding": 3, "is_polar": false, "nearest_neighbours_Å": {"Mg–Ir": 2.76, "Zr–Ir": 2.76}, "neighbours": {"Mg": "8 Ir at 2.76 Å and 6 Zr at 3.19 Å", "Zr": "8 Ir at 2.76 Å and 6 Mg at 3.19 Å", "Ir": "4 Zr at 2.76 Å, 4 Mg at 2.76 Å and 6 Ir at 3.19 Å"}, "lowest_mixture_of_other_formulas": [{"formula": "Mg2ZrIr3", "space_group": "Cmmm", "share_of_atoms": 0.75, "formation_energy_eV_per_atom": -0.694, "structure_is_from": "Alexandria"}, {"formula": "ZrIr", "space_group": "Cmcm", "share_of_atoms": 0.25, "formation_energy_eV_per_atom": -0.972, "structure_is_from": "the Materials Project"}], "energy_above_that_mixture_meV_per_atom": -75}, "notes_on_the_results": {"notes": ["No lower state came from starting with parallel spins.", "It has no gap, as the valence and conduction bands overlap, by at least 0.46 eV.", "With spin–orbit coupling it has no gap, as the valence and conduction bands overlap by at least 0.07 eV. Without it there is none, as they overlap by at least 0.46 eV. The two overlaps come from different k-points, so a change in them needn't all be the coupling's."]}, "run_times": {"relaxation_and_ground_state": ["The learned potential PET-MAD, first guess at the structure, which DFT may not use (4 atoms): 13 s on 4 vCPUs (AMD EPYC).", "Our DFT code, r²SCAN single point (4 atoms, 5×5×5 k-mesh, spin-polarised): 5 s on 4 vCPUs (Intel Xeon).", "Our DFT code, r²SCAN relaxation (4 atoms, 8×8×8 k-mesh, 4 steps): 7 s on 4 vCPUs (Intel Xeon).", "Our DFT code, r²SCAN single point, 3 runs (4 atoms, 8×8×8 k-mesh, light settings): from 4 s to 6 s (spin-polarised) on 4 vCPUs (AMD EPYC), summing to 15 s.", "Our DFT code, r²SCAN relaxation (4 atoms, 15×15×15 k-mesh, 4 steps): 12 s on 4 vCPUs (AMD EPYC).", "Our DFT code, r²SCAN single point with band energies, 4 runs (4 atoms, 9×9×9 k-mesh): from 6 s (bands at 132 k-points) to 8 s (bands at 377 k-points) on 4 vCPUs (AMD EPYC), summing to 26 s.", "Our DFT code, r²SCAN single point with density of states (4 atoms, 13×13×13 k-mesh): 10 s on 4 vCPUs (AMD EPYC).", "Our DFT code, r²SCAN+SOC single point with density of states (4 atoms, 13×13×13 k-mesh): 11 s on 16 vCPUs (AMD EPYC).", "Our DFT code, r²SCAN+SOC single point with band energies (4 atoms, 13×13×13 k-mesh, bands at 8 k-points): 15 s on 4 vCPUs (AMD EPYC).", "Together these used 9.8 vCPU-minutes."]}}